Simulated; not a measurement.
{"formula": "CaNiN", "space_group": "P4_2/mmc", "property": "plasma frequency and Fermi velocity", "method": {"name": "r²SCAN", "program": "The DFT code and BoltzTraP2 26.3.1", "known_error": "In our tests on 28 metals, its plasma frequencies missed the measured ones by 13% in the median and were mostly too high, most of all in the magnets Fe and FeSn, at 1.7 and 2.6 times the measured."}, "notes": ["BoltzTraP2 interpolated the bands from 700 irreducible k-points. The sums over the Fermi surface are at 300 K, without spin–orbit coupling. The plasma frequency is Drude's, unscreened. All electrons are taken to have one mean free path λ, which isn't calculated. Correlations that make electrons heavier are left out.", "These are the figures of the magnetic order that is given, and can change much with that order."], "caution": "The crystal's structure or ground state is in some doubt; see the notes after the results.", "values": {"plasma_frequency_eV": 0.41, "rms_fermi_velocity_1e5_m_per_s": 1.83, "resistivity_times_mean_free_path_1e-16_ohm_m2": 620, "lowest_plasma_frequency_eV": 0.38, "highest_plasma_frequency_eV": 0.42, "resistivity_times_mean_free_path_along_best_axis_1e-16_ohm_m2": 555, "resistivity_times_mean_free_path_along_worst_axis_1e-16_ohm_m2": 811}, "structure": {"cell": {"a": 3.544, "c": 6.995}, "sites": [["Ca", "2e", 0, 0, 0.25], ["Ni", "2b", 0.5, 0.5, 0], ["N", "2c", 0, 0.5, 0]], "relaxed_in": "r²SCAN", "starting_structure": "a measured one from the Crystallography Open Database"}, "ground_state": {"method": "r²SCAN", "program": "dft", "energy_above_hull_meV_per_atom": 0, "magnetic_order": "antiferromagnetic"}, "notes_on_the_results": {"notes": ["The plasma frequency is 0.42 eV in the ab plane and 0.38 along c, with a root mean square of 0.41. On their own k-mesh, these sums have 0.028 states per eV and atom at the Fermi level.", "The resistivity times λ is 555 × 10⁻¹⁶ Ω m² in the ab plane and 811 along c, with a harmonic mean of 620.", "In this method it has few carriers, whose number rests on bands that only touch or barely overlap, so these figures are only rough.", "The remaining notes are on the crystal's structure and ground state.", "Only some starts reach its moments, and DFT often gives such a metal moments that the real one lacks, so this one's may not be real.", "The ground state's bands, in r²SCAN, touch or overlap only slightly, and that functional can close a real gap.", "Along its straight Ni–N chains the spins run two up and two down, with 0.50 μB within each Ni atom's sphere."]}, "run_times": {"this_property": ["r²SCAN single point with band energies (24 atoms, 240 k-points, bands at 48 k-points, spin-polarised): 2.9 min on 4 vCPUs (Intel Xeon).", "r²SCAN single point with band energies, 7 runs (24 atoms, 240 k-points, spin-polarised): from 56 s (bands at 117 k-points) to 3.5 min (bands at 320 k-points) on 16 vCPUs (Intel Xeon), summing to 14 min.", "BoltzTraP2, band interpolation and Boltzmann transport, 4 runs (24 atoms, 16 bands): from 4 s (48 irreducible k-points) to 14 s (700 irreducible k-points) on 4 vCPUs (AMD EPYC), summing to 27 s.", "Together these used 4.0 vCPU-hours."]}}